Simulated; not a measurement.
{"series": "Guests making the same hops into vacancies of amorphous Ti₄₂Si₈N₅₀, in which only the guest changes", "guest": "Li", "host": "amorphous Ti₄₂Si₈N₅₀", "what": "One Li atom on a site of Ti, hopping into a vacancy of that site's element beside it. A real glass needn't diffuse by vacancies, which can close up, above all when it's warm.", "method": "Plane-wave PAW DFT in our DFT code, in neutral cells at the host's own lattice, with a Gaussian smearing of 0.1 eV and no vibrational terms. r²SCAN relaxed the atoms to about 0.025 eV/Å, and ran climbing-image elastic bands to 0.06, at the one k-point (¼, ¼, ¼) and without the program's default test that a top has only one unstable direction. Its energies are single points with a search for lower electronic states, on a shifted 2×2×2 mesh, with a smooth cutoff centred on 510 eV, and are extrapolated to no smearing. PBEsol and RPBE have the same structures, scaled to the host's volume in that functional, with no relaxation or search of their own, so a very low barrier can come out negative. They start from r²SCAN's state, or for a foreign guest from V to Ni afresh, with a moment on it.", "search": "The learned potential PET-MAD-S 1.6 tried 24 random vacancies, each with up to three of its nearest like atoms. 20 stayed open at both ends of a hop with a barrier, and each took its easiest such hop. r²SCAN ran 12 of them for the host's own atom, and these are among those that it confirmed. So they aren't a fair sample of all its sites, and probably favour that atom over a guest. A guest starts from that atom's band. The potential also relaxed three bowed paths for it, and r²SCAN ran the lowest that went another way, if that was about as low. Other neighbours' hops, and the vacancy's way back round the guest, weren't tried.", "definitions": "The substitution energy is that of exchanging a host atom for the guest, with both elements as reservoirs. It and the binding count from any lower state to which the host relaxed once its atom was put back (host_settled_by_eV). A vacancy's formation energy is against its own element too. The binding is positive where the guest makes the vacancy cheaper to form. The barrier is the path's top over its start. The activation over the host's own atom is the guest's barrier, less that atom's on the same hop and less the binding. An element's reference is its crystal, relaxed in each functional: body-centred cubic Li; hexagonal close-packed Ti. A rate is (kT/h) exp(−barrier/kT), with that prefactor assumed, for a guest that is already at the start. It ignores the hop back, and so is no rate of diffusion. Neighbours lie within 0.45 Å of the sum of the two covalent radii. Charges and volumes are Bader's, and are null where the program warned of unstable basins at or beside the guest, and for Be, whose charges proved erratic. Moments are Hirshfeld's, and in a host that is otherwise no magnet a small one on the cell alone may be an artefact. atoms_near lists those within 3.6 Å of the guest, by their x, y and z from it in Å. band is at the one k-point, and gives each image's distance of the guest from its start in Å, and its energy in eV. Of the other bands, an unfinished one was usually stopped as too high, so its top is no saddle, and one to no well ends under 0.05 eV below its top. band's_warnings are the program's own codes. estimated_change_at_a_relaxed_volume_eV comes from the pressures and the bulk modulus, and isn't included in any value.", "lab_check": "This sort of host hasn't been checked. In metallic glasses, changes between guests in the main method's mean activation over the host's own atom missed those in measured activation energies of diffusion by 105% of their size.", "known_errors": "Sites differ, and one guest's barriers in one host scatter by a median 60% of their mean. A missed path leaves a barrier too high. Twice as many bowed paths from another seed moved 48 barriers by a mean of 0.000 eV (0.0% of their mean size). Going from the one k-point to the mesh moved 1309 barriers of voids and vacancies by a mean of 0.05 eV (5% of their mean size), and a 3×3×3 mesh then moved 16 voids' barriers by a mean of 0.02 eV (1% of their mean size). VASP's r²SCAN, on the same structures, differed from 23 barriers by a mean of 0.005 eV (0.5% of their mean size). The test of a top's order left 13 voids' barriers unchanged, 12 of them in metallic glasses. Three more, in trial cells of nitrides, gave no comparison, as the repeat found a lower start. No larger cell was tried.", "the_host": {"cells": "3 periodic cells with no surface, chosen from four or five for a low energy and no strong Bragg peak, though so small a cell can be partly ordered or demixed. Learned potentials quenched them from the melt (NEP89, under 1 GPa, at about 100 and 400 K/ps; PET-MAD-S 1.6 at about 200 K/ps), with springs to keep hot anions from pairing. The learned PET-MAD-S 1.6 annealed each briefly and kept whichever of 560 or more local disturbances, swaps of unlike atoms among them, lowered it, and r²SCAN relaxed it to about zero stress. Such a glass can still settle further, and a deposited film can be more porous, less pure or crystalline.", "atoms_in_a_cell": {"N": 60, "Si": 10, "Ti": 50}, "in_r²SCAN_without_spin": {"density_g_cm3": 4.37, "one_cell's_rough_bulk_modulus_GPa": 180, "states_at_the_Fermi_level_per_eV_and_atom": 0.34, "mean_Bader_charges_e": {"N": -1.82, "Si": 1.97, "Ti": 1.79}}}, "over_the_hops": {"on_Ti_sites": {"substitution_energy_eV": {"count": 4, "mean": {"r²SCAN": 0.95, "PBEsol": 1.27, "RPBE": 0.8}, "r²SCAN's_range": [0.24, 1.62], "r²SCAN's_standard_error": 0.31, "methods'_agreement_beyond_0.05_eV": {"on_each_member's_sign": {"agree": 4, "disagree": 0}, "on_each_pair's_order": {"agree": 6, "disagree": 0}}}, "binding_to_the_vacancy_eV": {"count": 2, "mean": {"r²SCAN": 0.07, "PBEsol": 0.35, "RPBE": 0.11}, "r²SCAN's_range": [-0.37, 0.51], "r²SCAN's_standard_error": 0.44, "methods'_agreement_beyond_0.05_eV": {"on_each_member's_sign": {"agree": 2, "disagree": 0}, "on_each_pair's_order": {"agree": 1, "disagree": 0}}}, "barrier_eV": {"count": 4, "mean": {"r²SCAN": 0.19, "PBEsol": 0.21, "RPBE": 0.15}, "r²SCAN's_range": [0.07, 0.37], "r²SCAN's_standard_error": 0.07, "methods'_agreement_beyond_0.05_eV": {"on_each_member's_sign": {"agree": 3, "disagree": 0, "too_close_to_tell": 1}, "on_each_pair's_order": {"agree": 4, "disagree": 1, "too_close_to_tell": 1}}}, "activation_over_the_host's_own_atom_eV": {"count": 2, "mean": {"r²SCAN": -1.04, "PBEsol": -1.28, "RPBE": -0.99}, "r²SCAN's_range": [-1.42, -0.65], "r²SCAN's_standard_error": 0.39, "methods'_agreement_beyond_0.05_eV": {"on_each_member's_sign": {"agree": 2, "disagree": 0}, "on_each_pair's_order": {"agree": 1, "disagree": 0}}}}}, "hops": [{"hop": 1, "cell": 1, "between_sites_of": "Ti", "barrier_eV": {"r²SCAN": 0.37, "PBEsol": 0.33, "RPBE": 0.31}, "end_over_start_eV": {"r²SCAN": -0.01, "PBEsol": -0.05, "RPBE": -0.05}, "substitution_energy_eV": {"r²SCAN": 0.24, "PBEsol": 0.68, "RPBE": 0.18}, "binding_to_the_vacancy_eV": {"r²SCAN": -0.37, "PBEsol": -0.21, "RPBE": -0.26}, "activation_over_the_host's_own_atom_eV": {"r²SCAN": -0.65, "PBEsol": -0.88, "RPBE": -0.67}, "barrier_of_the_host's_own_atom_eV": {"r²SCAN": 1.4, "PBEsol": 1.41, "RPBE": 1.25}, "vacancy's_formation_energy_with_no_guest_eV": {"r²SCAN": 3.11, "PBEsol": 3.57, "RPBE": 2.77}, "log10_of_the_hop's_rate_per_s": {"100 °C": {"r²SCAN": 7.9, "PBEsol": 8.5, "RPBE": 8.7, "spread": 0.8}, "400 °C": {"r²SCAN": 10.4, "PBEsol": 10.7, "RPBE": 10.8, "spread": 0.4}}, "in_r²SCAN": {"with_no_vacancy": {"distance_from_the_site_Å": 0.1, "neighbours": {"N": {"count": 4, "shortest_Å": 2.06, "mean_Å": 2.09}, "Ti": {"count": 5, "shortest_Å": 2.73, "mean_Å": 2.9}}, "charge_e": 0.88, "volume_Å³": 3.0, "moment_μB": 0.0}, "at_the_start": {"neighbours": {"N": {"count": 4, "shortest_Å": 2.0, "mean_Å": 2.08}, "Ti": {"count": 6, "shortest_Å": 2.85, "mean_Å": 3.01}}, "charge_e": 0.88, "volume_Å³": 3.0, "moment_μB": 0.0, "cell's_moment_μB": 0.2, "atoms_near": "N -1.23 -1.32 0.87; N 1.83 -0.91 0.02; N 0.31 1.63 1.33; N -0.93 0.23 -1.94; N 1.57 1.94 -1.27; Ti -1.10 -0.08 2.63; Ti 2.46 0.22 -1.48; Si 1.44 2.50 0.36; Ti -2.91 -0.67 0.20; Ti -0.06 1.83 -2.43; Ti 1.45 -2.52 -0.99; Si -1.21 2.48 1.35; N -1.53 2.74 -0.30; Ti -1.24 -2.95 -0.27; N -2.50 1.30 1.66; N 1.59 -1.24 -2.60; Ti -0.35 -1.20 -3.12; Ti 3.23 -0.41 1.13"}, "at_the_top": {"neighbours": {"N": {"count": 3, "shortest_Å": 1.84, "mean_Å": 1.99}, "Ti": {"count": 6, "shortest_Å": 2.52, "mean_Å": 2.98}}, "charge_e": 0.88, "volume_Å³": 3.1, "moment_μB": 0.0, "cell's_moment_μB": 0.3, "atoms_near": "N 1.44 -0.47 -1.05; N -1.77 -0.76 -0.13; N -0.19 2.16 0.32; Ti -1.77 0.57 1.69; N 1.85 -0.18 1.92; N -0.86 -1.18 2.27; Ti 2.80 0.16 0.09; Ti 0.90 -2.00 -2.09; Ti 1.00 2.07 2.08; Ti -1.75 -2.39 -1.25; Ti 1.91 0.76 -2.50; Si 0.93 3.04 -0.65; N -0.69 1.76 2.77; Si -1.70 3.03 0.29; Ti -3.42 -0.12 -0.84; N -1.48 0.85 -3.10; N 1.08 2.50 -2.28"}, "moving_most_across_the_top": "the guest", "at_the_end": {"neighbours": {"N": {"count": 4, "shortest_Å": 2.01, "mean_Å": 2.08}, "Si": {"count": 1, "shortest_Å": 2.83, "mean_Å": 2.83}, "Ti": {"count": 8, "shortest_Å": 2.66, "mean_Å": 2.97}}, "charge_e": 0.87, "volume_Å³": 3.0, "moment_μB": 0.0, "cell's_moment_μB": 0.1}, "jump_Å": 2.34, "neighbours_left_behind": 5, "other_atoms_that_moved_over_1_Å": [], "band": [[0.0, 0.0], [0.3, 0.11], [0.8, 0.32], [1.3, 0.42], [1.6, 0.39], [2.1, 0.11], [2.3, 0.02]], "moved_with_spin": false, "rise_in_the_cell's_pressure_from_start_to_top_GPa": 0.32, "estimated_change_at_a_relaxed_volume_eV": {"barrier": 0.0}}}, {"hop": 2, "cell": 1, "between_sites_of": "Ti", "doubts": ["Some of these results are doubtful; see the notes after them."], "barrier_eV": {"r²SCAN": 0.26, "PBEsol": 0.39, "RPBE": 0.2}, "end_over_start_eV": {"r²SCAN": -0.23, "PBEsol": -0.2, "RPBE": -0.21}, "substitution_energy_eV": {"r²SCAN": 0.65, "PBEsol": 0.98, "RPBE": 0.58}, "binding_to_the_vacancy_eV": {"r²SCAN": 0.51, "PBEsol": 0.91, "RPBE": 0.49}, "activation_over_the_host's_own_atom_eV": {"r²SCAN": -1.42, "PBEsol": -1.68, "RPBE": -1.31}, "barrier_of_the_host's_own_atom_eV": {"r²SCAN": 1.17, "PBEsol": 1.16, "RPBE": 1.02}, "log10_of_the_hop's_rate_per_s": {"100 °C": {"r²SCAN": 9.4, "PBEsol": 7.7, "RPBE": 10.2, "spread": 2.5}, "400 °C": {"r²SCAN": 11.2, "PBEsol": 10.2, "RPBE": 11.7, "spread": 1.5}}, "in_r²SCAN": {"with_no_vacancy": {"distance_from_the_site_Å": 0.2, "neighbours": {"N": {"count": 4, "shortest_Å": 1.87, "mean_Å": 2.0}, "Si": {"count": 1, "shortest_Å": 2.75, "mean_Å": 2.75}, "Ti": {"count": 7, "shortest_Å": 2.45, "mean_Å": 2.85}}, "charge_e": 0.86, "volume_Å³": 2.7, "moment_μB": 0.0, "cell's_moment_μB": 0.6}, "at_the_start": {"neighbours": {"N": {"count": 3, "shortest_Å": 1.86, "mean_Å": 1.88}, "Si": {"count": 1, "shortest_Å": 2.67, "mean_Å": 2.67}, "Ti": {"count": 6, "shortest_Å": 2.6, "mean_Å": 2.82}}, "charge_e": 0.85, "volume_Å³": 2.8, "moment_μB": 0.0, "cell's_moment_μB": 0.7, "atoms_near": "N 0.69 0.97 -1.42; N 0.31 -1.86 -0.03; N -1.00 1.28 1.01; Ti -0.58 2.46 -0.62; Ti 1.95 -1.26 1.24; Si 2.41 0.69 -0.93; Ti -1.22 -2.12 -1.15; Ti -1.18 -0.21 2.45; N 2.64 0.64 0.83; N 0.44 -1.29 2.51; Ti -1.28 0.48 -2.65; N -2.32 1.72 -1.36; Ti -2.96 1.21 0.51; N -0.52 -1.42 -2.97; Ti 0.00 2.58 2.14; N -2.75 -0.85 -1.81; N -3.07 -0.60 1.35; N 1.08 3.21 0.54"}, "at_the_top": {"neighbours": {"N": {"count": 2, "shortest_Å": 1.9, "mean_Å": 1.93}, "Si": {"count": 1, "shortest_Å": 2.41, "mean_Å": 2.41}, "Ti": {"count": 5, "shortest_Å": 2.6, "mean_Å": 2.8}}, "charge_e": 0.86, "volume_Å³": 3.1, "moment_μB": 0.0, "cell's_moment_μB": 0.9, "atoms_near": "N -0.16 -1.69 0.86; N 0.92 1.67 -0.45; Si 2.29 0.75 0.12; N -0.90 -1.19 -2.04; N -1.29 1.41 1.75; Ti -1.68 -1.96 -0.28; Ti -1.81 0.66 -1.93; Ti 1.53 -1.04 2.06; Ti -0.90 2.62 0.21; Ti 0.78 1.89 -2.39; N 2.50 0.82 1.87; N -2.68 1.89 -0.54; N -3.19 -0.69 -1.00; Ti 0.74 -3.39 0.47; Ti -1.52 -0.06 3.18; N 2.14 0.02 -2.82; N 0.08 -1.13 3.38"}, "moving_most_across_the_top": "the guest", "at_the_end": {"neighbours": {"N": {"count": 5, "shortest_Å": 2.05, "mean_Å": 2.15}, "Si": {"count": 1, "shortest_Å": 2.45, "mean_Å": 2.45}, "Ti": {"count": 9, "shortest_Å": 2.71, "mean_Å": 2.94}}, "charge_e": 0.87, "volume_Å³": 2.8, "moment_μB": 0.0, "cell's_moment_μB": 0.7}, "jump_Å": 2.31, "neighbours_left_behind": 4, "other_atoms_that_moved_over_1_Å": [], "band": [[0.0, 0.0], [0.2, 0.09], [0.4, 0.14], [0.9, 0.28], [1.5, 0.1], [2.1, -0.2], [2.3, -0.3], [2.3, -0.31], [2.3, -0.24], [2.3, -0.29]], "band's_warnings": ["neb_end_point"], "other_bands'_tops_eV": ["0.28"], "moved_with_spin": false, "rise_in_the_cell's_pressure_from_start_to_top_GPa": 0.89, "estimated_change_at_a_relaxed_volume_eV": {"barrier": 0.04}}, "notes_on_the_results": {"doubts": ["At the start, a host atom lies over 1 Å from its place in the hop of the host's own atom."]}}, {"hop": 3, "cell": 2, "between_sites_of": "Ti", "no_binding": "The guest's places with and without the vacancy are 1.5 Å apart, so the difference between two sites might count as binding.", "doubts": ["At the start, the guest lies over 1 Å from its place in the hop of the host's own atom."], "barrier_eV": {"r²SCAN": 0.07, "PBEsol": 0.05, "RPBE": 0.06}, "end_over_start_eV": {"r²SCAN": -0.1, "PBEsol": -0.11, "RPBE": -0.11}, "substitution_energy_eV": {"r²SCAN": 1.62, "PBEsol": 1.9, "RPBE": 1.42}, "barrier_of_the_host's_own_atom_eV": {"r²SCAN": 0.87, "PBEsol": 0.89, "RPBE": 0.82}, "vacancy's_formation_energy_with_no_guest_eV": {"r²SCAN": 3.94, "PBEsol": 4.28, "RPBE": 3.41}, "log10_of_the_hop's_rate_per_s": {"100 °C": {"r²SCAN": 11.9, "PBEsol": 12.2, "RPBE": 12.1, "spread": 0.3}, "400 °C": {"r²SCAN": 12.6, "PBEsol": 12.8, "RPBE": 12.7, "spread": 0.2}}, "in_r²SCAN": {"with_no_vacancy": {"distance_from_the_site_Å": 0.3, "neighbours": {"N": {"count": 3, "shortest_Å": 2.02, "mean_Å": 2.04}, "Ti": {"count": 8, "shortest_Å": 2.72, "mean_Å": 3.0}}, "charge_e": 0.88, "volume_Å³": 3.2, "moment_μB": 0.0, "cell's_moment_μB": 0.8}, "at_the_start": {"neighbours": {"N": {"count": 4, "shortest_Å": 1.94, "mean_Å": 2.11}, "Ti": {"count": 6, "mean_Å": 3.03}}, "charge_e": 0.89, "volume_Å³": 3.3, "moment_μB": 0.0, "atoms_near": "N 0.66 0.70 1.68; N 0.59 -0.45 -2.01; N -1.93 0.50 -0.85; N -0.73 -2.04 0.23; Ti -2.42 -1.25 -0.56; Ti 0.16 -2.42 -1.56; Ti -1.05 0.04 -2.73; Ti 2.27 1.36 1.45; N 3.08 0.45 -0.22; Si -1.53 -2.14 1.85; Ti 2.49 -0.71 -2.00; Ti -0.66 1.44 2.90; N -0.92 2.82 1.51; N 2.11 -2.47 -1.01; N -1.72 -1.81 -2.45; N 1.90 2.94 0.15"}, "at_the_top": {"neighbours": {"N": {"count": 3, "shortest_Å": 1.93, "mean_Å": 2.07}, "Ti": {"count": 4, "shortest_Å": 2.81, "mean_Å": 2.94}}, "charge_e": 0.89, "volume_Å³": 3.4, "moment_μB": 0.0, "cell's_moment_μB": 0.6, "atoms_near": "N 0.18 1.22 1.48; N -1.23 -1.61 0.03; N 0.11 -0.01 -2.24; N 2.55 0.95 -0.43; Ti -0.29 -2.03 -1.92; N 1.63 -1.99 -1.23; N -2.47 0.97 -1.09; Ti 1.79 1.89 1.25; N 1.95 -1.68 1.34; Ti 2.00 -0.20 -2.23; Ti -2.87 -0.78 -0.77; Si -2.05 -1.67 1.64; Ti -1.54 0.52 -2.91; Ti 3.20 -1.00 0.08; Ti -1.18 1.92 2.69"}, "moving_most_across_the_top": "the guest", "at_the_end": {"neighbours": {"N": {"count": 3, "shortest_Å": 1.95, "mean_Å": 2.0}, "Ti": {"count": 4, "shortest_Å": 2.87, "mean_Å": 3.0}}, "charge_e": 0.89, "volume_Å³": 3.2, "moment_μB": 0.0}, "jump_Å": 1.63, "neighbours_left_behind": 5, "other_atoms_that_moved_over_1_Å": [], "band": [[0.0, 0.0], [0.1, 0.01], [0.3, 0.04], [0.6, 0.07], [0.7, 0.07], [0.9, 0.07], [1.2, 0.01], [1.5, -0.06], [1.6, -0.08]], "moved_with_spin": false, "rise_in_the_cell's_pressure_from_start_to_top_GPa": 0.05, "estimated_change_at_a_relaxed_volume_eV": {"barrier": 0.0}}}, {"hop": 4, "cell": 3, "between_sites_of": "Ti", "no_binding": "The guest's places with and without the vacancy are 1.0 Å apart, so the difference between two sites might count as binding.", "doubts": ["At the start, the guest lies over 1 Å from its place in the hop of the host's own atom.", "Some of these results are doubtful; see the notes after them."], "barrier_eV": {"r²SCAN": 0.07, "PBEsol": 0.09, "RPBE": 0.04}, "end_over_start_eV": {"r²SCAN": -0.8, "PBEsol": -0.86, "RPBE": -0.86}, "substitution_energy_eV": {"r²SCAN": 1.27, "PBEsol": 1.53, "RPBE": 1.03}, "barrier_of_the_host's_own_atom_eV": {"r²SCAN": 0.74, "PBEsol": 0.69, "RPBE": 0.67}, "vacancy's_formation_energy_with_no_guest_eV": {"r²SCAN": 3.92, "PBEsol": 4.15, "RPBE": 3.42}, "log10_of_the_hop's_rate_per_s": {"100 °C": {"r²SCAN": 11.9, "PBEsol": 11.7, "RPBE": 12.4, "spread": 0.7}, "400 °C": {"r²SCAN": 12.6, "PBEsol": 12.5, "RPBE": 12.9, "spread": 0.4}}, "in_r²SCAN": {"with_no_vacancy": {"distance_from_the_site_Å": 0.2, "neighbours": {"N": {"count": 3, "shortest_Å": 2.02, "mean_Å": 2.26}, "Si": {"count": 1}, "Ti": {"count": 6, "shortest_Å": 2.99, "mean_Å": 3.12}}, "charge_e": 0.89, "volume_Å³": 3.5, "moment_μB": 0.0}, "at_the_start": {"neighbours": {"N": {"count": 3, "shortest_Å": 1.89, "mean_Å": 2.21}, "Ti": {"count": 2, "shortest_Å": 2.82, "mean_Å": 2.98}}, "charge_e": 0.9, "volume_Å³": 3.6, "moment_μB": 0.0, "atoms_near": "N 0.66 -1.77 -0.14; N -0.44 0.83 2.12; N -1.90 -0.56 -1.38; N 1.53 1.84 0.60; Ti -0.37 2.52 1.23; Si -0.56 2.22 -1.86; Si -2.66 -1.41 -0.14; Ti 2.51 -1.88 0.03; N -2.62 -0.91 1.50; N 2.92 -0.29 -1.34; Ti -2.34 0.81 2.24; Si 0.46 -3.19 -1.02; Ti 3.30 1.12 0.13; N -2.52 2.37 0.93"}, "at_the_top": {"neighbours": {"N": {"count": 2, "shortest_Å": 1.86, "mean_Å": 1.91}, "Ti": {"count": 3, "shortest_Å": 2.92, "mean_Å": 3.0}}, "charge_e": 0.9, "volume_Å³": 3.6, "moment_μB": 0.0, "atoms_near": "N 0.84 -1.42 -0.84; N -0.27 1.22 1.51; N -2.37 -0.55 0.76; N -1.76 -0.21 -2.12; N 1.69 2.21 -0.08; Si -2.51 -1.05 -0.87; Ti -0.18 2.86 0.54; Ti -2.19 1.18 1.55; Ti 2.68 -1.53 -0.68; Si 0.63 -2.84 -1.73; N -0.58 -1.81 2.91; N -2.34 2.72 0.24"}, "moving_most_across_the_top": "the guest", "at_the_end": {"neighbours": {"N": {"count": 4, "shortest_Å": 2.03, "mean_Å": 2.12}, "Ti": {"count": 3, "shortest_Å": 2.89, "mean_Å": 3.05}}, "charge_e": 0.89, "volume_Å³": 3.5, "moment_μB": 0.0, "cell's_moment_μB": 0.5}, "jump_Å": 2.07, "neighbours_left_behind": 2, "other_atoms_that_moved_over_1_Å": [], "band": [[0.0, 0.0], [0.3, 0.01], [0.6, 0.05], [0.8, 0.07], [1.2, 0.01], [1.5, -0.1], [1.9, -0.25], [2.1, -0.27], [2.1, -0.45], [2.1, -0.76], [2.1, -0.83]], "moved_with_spin": false, "rise_in_the_cell's_pressure_from_start_to_top_GPa": 0.3, "estimated_change_at_a_relaxed_volume_eV": {"barrier": -0.02}}, "notes_on_the_results": {"doubts": ["For the host's own atom: The motion across the top is chiefly that of other atoms, so the barrier of the hopping atom's own step may differ."]}}], "run_times": ["r²SCAN relaxations and elastic bands in our DFT code, for a hop into a vacancy, 4 runs (119 atoms): 31 to 42 s each on one H200.", "searches for lower electronic states, and single points in r²SCAN, PBEsol and RPBE, in our DFT code, 6 runs (119 to 120 atoms): 40 to 140 s each on one H200.", "a search for paths on the learned potential PET-MAD-S 1.6, 4 runs (119 atoms): 534 to 745 s each on 4 vCPUs (AMD EPYC).", "r²SCAN relaxations and elastic bands in our DFT code, for a hop into a vacancy, 4 runs (119 atoms): 27 to 44 s each on one H100.", "searches for lower electronic states, and single points in r²SCAN, PBEsol and RPBE, in our DFT code, 9 runs (119 to 120 atoms): 37 to 154 s each on one H100.", "r²SCAN relaxations in our DFT code, of a guest on the host's site, 4 runs (120 atoms): 88 to 640 s each on 8 vCPUs (AMD EPYC, Intel Xeon).", "r²SCAN relaxation of an element's crystal in our DFT code, 2 runs (1 to 2 atoms): 8 to 12 s each on 8 vCPUs (AMD EPYC).", "PBEsol relaxation of an element's crystal in our DFT code, 2 runs (1 to 2 atoms): 7 to 8 s each on 8 vCPUs (AMD EPYC).", "RPBE relaxation of an element's crystal in our DFT code, 2 runs (1 to 2 atoms): 6 to 8 s each on 8 vCPUs (AMD EPYC)."]}